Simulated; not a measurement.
{"formula": "LaPdAuSn2", "space_group": "P2_1/m", "property": "Mössbauer parameters", "of": {"nucleus": "197Au"}, "method": {"name": "r²SCAN", "program": "dft", "known_error": "Those of linear gold(I) were 11 to 38% too small, and those of square-planar gold(III) up to 1.9 mm/s off, most of all where the measured one is near zero."}, "notes": ["Spin–orbit coupling is left out, which can move the gradients at and beside Au and Sn. In our tests it moved some heavy elements' by next to nothing, and Bi's in Bi₂Se₃ by over half.", "The line was fitted to shifts from −1.47 to +2.45 mm/s, so one outside that range may be further off."], "values": {"sites": {"Au": {"isomer_shift_mm_per_s": null, "quadrupole_splitting_mm_per_s": -1.33, "Vzz_1e21_V_per_m2": -12.5, "asymmetry": 0.08, "Vzz_axis": "along c"}}}, "structure": {"cell": {"a": 4.662, "b": 4.652, "c": 10.811, "beta": 90.6}, "sites": [["La", "2e", 0.2418, 0.25, 0.2464], ["Pd", "2e", 0.2505, 0.25, 0.6219], ["Au", "2e", 0.7748, 0.25, 0.0004], ["Sn", "2e", 0.2724, 0.25, 0.8615], ["Sn", "2e", 0.7483, 0.25, 0.5002]], "relaxed_in": "r²SCAN", "starting_structure": "a calculated one from the Open Quantum Materials Database"}, "ground_state": {"method": "r²SCAN", "program": "dft", "energy_above_hull_meV_per_atom": 0, "magnetic_order": "none"}, "notes_on_the_results": {"notes": ["The parameters are for atoms at rest. Velocities are for the γ ray of 77.3 keV. The splitting has the sign of eQVzz, for the ground level's tabulated quadrupole moment Q of +547 mb (Stone, IAEA, INDC(NDS)-0833, 2021).", "At Au the isomer shift comes out as +2.54 mm/s.", "By Löwdin's projections in the DFT code, Au's d orbitals hold 9.64 electrons, and dxy + dx²−y² − (dxz + dyz)/2 − dz² is +0.02, with z along the axis of Vzz. These counts move charge from anions to cations, so they compare only between sites with like neighbours, and to about 0.03 electron. A positive imbalance makes Vzz more positive, but uneven p orbitals, which aren't counted, often outweigh it.", "The isomer shift is against a source in Pt, from the density at the nucleus by a straight line that is fitted to the measured shifts of 12 sites. It misses those by nearly a fifth of their range, so the shift isn't given as a value."]}, "run_times": {"this_property": ["r²SCAN single point with electric field gradients (10 atoms, 1,690 k-points): 76 s on 16 vCPUs (Intel Xeon).", "r²SCAN single point with electric field gradients on a coarser k-mesh as a check (10 atoms, 756 k-points): 88 s on 4 vCPUs (Intel Xeon).", "r²SCAN single point (10 atoms, 384 k-points): 25 s on 16 vCPUs (Intel Xeon).", "Together these used 33 vCPU-minutes."]}}